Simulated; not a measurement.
{"step": "WCl5* → WCl4* + Cl*", "face": "W(110)", "about": "Part of a network of reactions for the thermal atomic layer deposition of W on itself. The slab was cut from the crystal at rev-vdW-DF2's lattice (a = 3.172 Å), and is 6.7 Å thick, with its lowest 50% of atoms held. In rev-vdW-DF2's tests of this slab with Cl, CO and an adatom, a finer k-mesh than the energies' moved an energy of adsorption by up to 0.04 eV (2.1%), a wider cell (where the site was the same) by 0.010 eV (0.5%), and more held layers by 0.02 eV (0.8%), where the percentages are of those energies' mean size.", "method": "Plane-wave PAW DFT in our DFT code. rev-vdW-DF2 made the structures and vibrations, from starts that learned potentials proposed, and r²SCAN+rVV10, optB88-vdW and RPBE are single points on those structures. optB88-vdW is close kin to rev-vdW-DF2, so their agreement shows little, and RPBE has no dispersion, so it binds large fragments too weakly. A star marks what is adsorbed. Each fragment is alone in its cell on a clean face, where a film that grows is crowded and rough. Energies are electronic, with no zero-point energy unless they say so. The slab is W64, with its lowest 32 atoms held, in a cell of 1.14 nm² by 25 Å, with a dipole correction. Its k-mesh is 3×3 for structures and 3×3 for energies, which are extrapolated from a Gaussian smearing of 0.2 eV. Each energy had a search for lower electronic states. rev-vdW-DF2's also tested for a magnet, and the other methods have spin only where it found one. Wavenumbers are with the slab held still, so by the reduced mass the stretch of a bond to one of its atoms is too low, by up to about half where that atom is much the lighter. Reactants and products are each at their lowest found, and apart, from runs that aren't among those timed here. For a metal complex that any cycle doses, a whole silane, H2, O2, O3 and N2O, that is only among the forms in which it lands from the gas. Free molecules and solids were relaxed in rev-vdW-DF2 too, in cells and meshes of their own, and each method has one cutoff for them and the slab. Atoms count as bonded within 1.22 times the sum of their covalent radii plus 0.1 Å, and hollows of different stacking aren't told apart.", "search": "The learned potential PET-MAD began 18 scans and 40 guesses with the bonds half made, and refined the lowest, which it also tried at 24 other places. Another learned potential climbed from 32 copies of the lowest tops. DFT tried 2 of the lowest paths, and a lower one may exist. Moves between sites and conformers are taken to be faster than the step. One calculator jumped between all these structures, which is the likely cause of any warning on its trajectory's energy.", "known_errors": ["Against 15 barriers of small molecules on Ru, Rh, Ir and NiAl, derived from measurements (three are those of functionals that match molecular beams, one of them RPBE), the mean absolute error was 0.41 eV (46% of the mean size) in rev-vdW-DF2, 0.50 (55%) in r²SCAN+rVV10, 0.35 (39%) in optB88-vdW and 0.16 (18%) in RPBE. On average rev-vdW-DF2 put the 7 from the gas 0.56 eV (77%) too low, the 5 splittings on the surface 0.29 eV (31%) too low and the 3 recombinations 0.28 eV (22%) too high. In rev-vdW-DF2, 29 differences between them of over 0.2 eV (0.87 on average) were 58% off, and 86% had the right sign. So rev-vdW-DF2 missed our pass mark (0.2 eV and 25%, with differences under 50% off and 85% right in sign). RPBE met it. Trends between faces are barely tested. No measured case had a halogen, a precursor or a large ligand, or was on Mo or a silicide.", "In all 26 whole reactions that were checked against tabulated enthalpies (of metal halides, carbonyls and RuO₄), all four methods put the way from the gaseous precursor to the film too far uphill, by a mean 1.6 to 1.9 eV a molecule (47% to 57% of the mean size). Their spread doesn't show this error, and how it's shared among the steps is unknown.", "A random 162 steps were searched again on PET-MAD alone, about three times as hard and from another seed. In rev-vdW-DF2 its top was over 0.1 eV lower (about 14% of a typical barrier) in 24, and that much higher in 11. Only 10 of the lower ones were converged saddles that lead to the products, and those were at most 0.5 eV lower.", "As a test of the program alone, VASP made r²SCAN+rVV10 single points on the same structures for 1099 steps of smaller fragments without spin. Its barriers differed from our DFT code's by a mean 0.004 eV (0.6% of their mean size), and by at most 0.03."], "outcome": "The top is a saddle that was converged on DFT's forces, with a negative curvature along its mode. DFT relaxations from its two sides gave the structures before and after it. Those could stop at 0.05 eV/Å, so either may be a shelf and no true minimum.", "top_above_the_reactants_eV": {"rev-vdW-DF2": 0.1, "r²SCAN+rVV10": 0.07, "optB88-vdW": 0.11, "RPBE": 0.13, "range": "0.06 eV, 59% of their mean size (0.04 eV without RPBE)"}, "top_above_the_free_molecule_eV": {"rev-vdW-DF2": -5.59, "r²SCAN+rVV10": -6.07, "optB88-vdW": -5.43, "RPBE": -3.47, "range": "2.60 eV, 51% of their mean size (0.64 eV without RPBE)", "signs": "agree"}, "reaction_energy_eV": {"rev-vdW-DF2": -0.87, "r²SCAN+rVV10": -0.96, "optB88-vdW": -0.84, "RPBE": -0.74, "range": "0.22 eV, 26% of their mean size (0.12 eV without RPBE)", "signs": "agree"}, "rates": {"about": "By transition-state theory, at kT/h over the highest in free energy of the top and the two sides, with no tunnelling, diffusion or count of equivalent paths. Where two fragments meet, a constant is per site, and is to be multiplied by both coverages. The adsorbate's atoms vibrate harmonically on a rigid slab, with imaginary modes and those under 50 cm⁻¹ raised to that, which understates the entropy of what is loosely bound.", "°C": [200, 300, 400], "forward": {"rev-vdW-DF2_zero_point_change_to_the_top_eV": -0.01, "rev-vdW-DF2_prefactor_over_the_top_at_300_°C_per_s": "4.5e+12", "log10_rate_constant_per_s": {"rev-vdW-DF2": [11.7, 11.9, 12.0], "r²SCAN+rVV10": [12.1, 12.2, 12.3], "optB88-vdW": [11.6, 11.8, 12.0], "RPBE": [11.4, 11.6, 11.8], "range": [0.7, 0.6, 0.5], "range_without_RPBE": [0.5, 0.4, 0.3]}}, "backward": {"rev-vdW-DF2_zero_point_change_to_the_top_eV": -0.01, "rev-vdW-DF2_prefactor_over_the_top_at_300_°C_per_s": "7.8e+12", "log10_rate_constant_per_s": {"rev-vdW-DF2": [2.7, 4.5, 5.7], "r²SCAN+rVV10": [2.1, 4.0, 5.3], "optB88-vdW": [3.0, 4.7, 6.0], "RPBE": [3.8, 5.4, 6.5], "range": [1.7, 1.4, 1.2], "range_without_RPBE": [0.9, 0.7, 0.7]}}, "from_the_gas": {"about": "Of an ideal gas that is trapped at every collision, and then either leaves or takes this step, on 15 sites a nm².", "collisions_per_site_and_s_at_10_Pa": [4200.0, 3900.0, 3600.0], "log10_chance_per_collision": {"rev-vdW-DF2": [0.0, 0.0, 0.0], "r²SCAN+rVV10": [0.0, 0.0, 0.0], "optB88-vdW": [0.0, 0.0, 0.0], "RPBE": [0.0, 0.0, 0.0], "range": [0.0, 0.0, 0.0], "range_without_RPBE": [0.0, 0.0, 0.0]}}}, "in_rev-vdW-DF2": {"apart": {"WCl5*": "W to 4 W; Cl to 1 W (×2); Cl to 2 W (×2)", "WCl4*": "W to 4 W; Cl to 1 W (×3); Cl to 2 W", "Cl*": "Cl to 3 W"}, "along_the_path": {"before": {"eV_against_the_top_on_the_structures_mesh": -0.1, "parting_W1–Cl4_Å": 2.44, "bonded": "W to 4 W; Cl to 1 W (×2); Cl to 2 W (×2)"}, "top": {"eV_against_the_top_on_the_structures_mesh": 0.0, "parting_W1–Cl4_Å": 2.78, "bonded": "W to 4 W; Cl to 1 W; Cl to 2 W (×2); Cl to 3 W"}, "after": {"eV_against_the_top_on_the_structures_mesh": -0.19, "parting_W1–Cl4_Å": 3.48, "bonded": "W to 4 W; Cl to 1 W; Cl to 2 W (×2); Cl to 3 W"}}, "at_the_top": {"bonds_to_the_slab_Å": {"W1–W(s)": [2.72, 2.73, 2.75, 3.29], "Cl2–W(s)": [2.47], "Cl3–W(s)": [2.56, 2.67], "Cl4–W(s)": [2.46, 2.88, 2.92], "Cl5–W(s)": [2.56, 2.67]}, "own_bonds_Å": {"W1–Cl2": 2.46, "W1–Cl3": 2.53, "W1–Cl4": 2.78, "W1–Cl5": 2.53, "W1–Cl6": 2.37}, "bader_charge_e": -1.62, "bader_charges_e": {"W1": 1.1, "Cl2": -0.53, "Cl3": -0.55, "Cl4": -0.55, "Cl5": -0.55, "Cl6": -0.55}, "work_function_eV": {"clean": 5.02, "with_it": 5.46}, "d_band_centre_of_the_bonded_atoms_when_clean_eV": 0.0, "largest_move_of_a_slab_atom_Å": 0.21, "wavenumbers_cm-1": "93i 45 57 70 86 107 111 126 131 135 174 177 215 231 233 261 267 325", "structure_Å": "W1 0.00 0.00 2.12; Cl2 -1.96 1.40 2.64; Cl3 -1.10 -2.28 2.23; Cl4 2.26 -1.62 2.15; Cl5 1.78 1.79 2.24; Cl6 0.26 -0.19 4.46; W(s) -1.37 -1.04 0.01; W(s) -2.17 1.54 0.19; W(s) 1.38 -0.96 -0.05; W(s) 0.54 1.65 0.01; W(s) -0.40 -3.62 0.03; W(s) 4.17 -1.01 0.03; W(s) 2.35 -3.57 0.04; W(s) 3.29 1.60 0.03"}}, "doubts": ["Some of these results are doubtful; see the notes after them."], "notes_on_the_results": {"doubts": ["On PET-MAD the molecule broke as it landed in 60 of 112 tries, so it probably also has a faster way to split than this one."]}, "run_times": ["a search for a fragment's poses with the learned potential PET-MAD (70 atoms): 899 s on 16 vCPUs (AMD EPYC).", "a search for a step's saddles with the learned potential PET-MAD (70 atoms): 593 s on 16 vCPUs (AMD EPYC).", "rev-vdW-DF2 search for a saddle and its ends in our DFT code, with the learned potential PET-MAD choosing the steps, 2 runs (70 atoms): 517 to 1,329 s each on 16 vCPUs (AMD EPYC, Intel Xeon).", "rev-vdW-DF2 relaxation of a slab in our DFT code (64 atoms): 78 s on 16 vCPUs (Intel Xeon).", "rev-vdW-DF2 single point on a slab in our DFT code, with a search for lower electronic states, 3 runs (64 to 70 atoms): 122 to 460 s each on 16 vCPUs (AMD EPYC, Intel Xeon).", "r²SCAN+rVV10 single point on a slab in our DFT code, with a search for lower electronic states, 2 runs (64 to 70 atoms): 151 to 353 s each on 16 vCPUs (AMD EPYC, Intel Xeon).", "optB88-vdW single point on a slab in our DFT code, with a search for lower electronic states, 2 runs (64 to 70 atoms): 45 to 134 s each on 16 vCPUs (AMD EPYC, Intel Xeon).", "RPBE single point on a slab in our DFT code, with a search for lower electronic states, 2 runs (64 to 70 atoms): 29 to 42 s each on 16 vCPUs (AMD EPYC).", "searches for saddles and their ends with a learned potential, and not DFT (70 atoms): 24 s on one shared H100.", "rev-vdW-DF2 force constants of an adsorbate by finite differences in our DFT code (70 atoms): 1,147 s on 16 vCPUs (Intel Xeon)."]}